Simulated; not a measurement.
{"formula": "Y3Al5O12", "space_group": "Ia-3d", "property": "a dopant's or impurity's charge states, levels and formation energy", "of": {"defect": "C on O's site"}, "series": ["Guests on O's site in Y3Al5O12 (Ia-3d)", "C on O's site in different crystals"], "results": {"r²SCAN": {"method": {"name": "r²SCAN supercell at one k-point, searched from several starting structures in PBEsol, corrected for its size, and set against HSE06's band edges, with the energies of the states that are stable or nearly so from a larger supercell of 160 atoms", "program": "VASP 6.6.1 for the supercells and the alignment of the band edges, and our DFT code for the host's permittivities, gap in HSE06 and competing phases, with our own scripts for the search, the relaxations and the size correction", "known_error": "As it's run here, against 16 measured levels of s and p elements on a site (12 in Si or Ge), this method was 0.09 eV off on average, or 7% of the gap (34% at worst), where guessing mid-gap is 31% off. That passed our mark. It gave no value for 2 more. The tests of the method as it's run here weren't blind: the calculation, and our rules for which values count, were refined after results on those cases had been seen, though nothing was fitted to them. Formation energies were checked only for 8 interstitial 3d metals in Si, and were 0.43 eV (16%) from measured ones on average, and mostly too low.", "formation_energies": "They are VASP's, all lowered by 0.12 eV, which is our DFT code's difference from it on single points at a charge of +1, each with its own elements. That is because VASP's PAW files here are lighter. At a charge of +6 the shifted energy still lies about 0.38 eV above our DFT code's."}, "values": {"host_band_gap_in_HSE06_eV": 6.25, "stable_charges": null, "transition_levels": [{"charges": "+6/+4", "above_valence_band_eV": 1.39, "below_conduction_band_eV": 4.87}, {"charges": "+4/+3", "above_valence_band_eV": 2.51, "below_conduction_band_eV": 3.74}, {"charges": "+3/+2", "above_valence_band_eV": 2.62, "below_conduction_band_eV": 3.63}, {"charges": "+2/+1", "above_valence_band_eV": 2.66, "below_conduction_band_eV": 3.59}, {"charges": "+1/0", "above_valence_band_eV": null, "below_conduction_band_eV": null}, {"charges": "0/-1", "above_valence_band_eV": null, "below_conduction_band_eV": null}, {"charges": "-1/-2", "above_valence_band_eV": 5.04, "below_conduction_band_eV": 1.21}], "formation_energy_with_fermi_level_at_valence_band_top_eV": {"+6": -9.36, "+5": -7.57, "+4": -6.58, "+3": -4.07, "+2": -1.45, "+1": 1.21, "0": null, "-1": 7.87, "-2": 12.91}, "formation_energy_with_fermi_level_in_mid_gap_eV": null, "growth_for_these_energies": {"favours_the_defect": "most", "chemical_potentials_from_elements_at_0_K_eV": {"C": 0.0, "O": -5.36}, "in_equilibrium_with": ["elemental C", "solid YAl₃C₃ from the Materials Project", "solid YAlO₃ from the Materials Project"]}, "unpaired_electrons": {"+6": 0, "+4": 0, "+3": 1, "+2": 0, "+1": 1, "0": 0, "-1": 1, "-2": 0}}, "bader_charges": {"method": "Bader's partition of r²SCAN's density in our DFT code, on VASP's structures and spins, in units of e. They are usually much smaller than formal charges.", "by_the_cell's_charge": {"+6": {"guest": 2.32, "atom_that_it_replaces": -1.64, "nearest_neighbours": [{"element": "O", "count": 3, "mean_charge": -1.38, "in_the_perfect_crystal": -1.64}]}, "+4": {"guest": 1.01, "atom_that_it_replaces": -1.64, "nearest_neighbours": [{"element": "O", "count": 2, "mean_charge": -1.39, "in_the_perfect_crystal": -1.64}]}, "+3": {"guest": 0.28, "atom_that_it_replaces": -1.64, "nearest_neighbours": [{"element": "O", "count": 2, "mean_charge": -1.43, "in_the_perfect_crystal": -1.64}]}, "+2": {"guest": -0.57, "atom_that_it_replaces": -1.64, "nearest_neighbours": [{"element": "O", "count": 2, "mean_charge": -1.36, "in_the_perfect_crystal": -1.64}]}, "+1": {"guest": -1.03, "atom_that_it_replaces": -1.64, "nearest_neighbours": [{"element": "O", "count": 1, "mean_charge": -1.39, "in_the_perfect_crystal": -1.64}]}, "−1": {"guest": -2.08, "atom_that_it_replaces": -1.64, "nearest_neighbours": [{"element": "Y", "count": 2, "mean_charge": 2.16, "in_the_perfect_crystal": 2.25}, {"element": "Al", "count": 2, "mean_charge": 2.54, "in_the_perfect_crystal": 2.59}]}, "−2": {"guest": -2.58, "atom_that_it_replaces": -1.64, "nearest_neighbours": [{"element": "Y", "count": 2, "mean_charge": 2.08, "in_the_perfect_crystal": 2.25}, {"element": "Al", "count": 2, "mean_charge": 2.53, "in_the_perfect_crystal": 2.59}]}}}, "second_code": {"method": "Our DFT code repeated the stable states in r²SCAN as single points on VASP's structures and spins, with its own PAW files and its own energies of the elements. It then searched each for a lower electronic state, with the spin free and the atoms held. The structures, the band edges, any change in a larger supercell and any hydrogen-like estimate are taken from the first calculation, so those aren't checked.", "levels_above_valence_band": {"(+6/+4)": {"VASP_eV": 1.39, "dft_eV": 1.47, "difference_as_percent_of_the_gap": 1.3}, "(+4/+3)": {"VASP_eV": 2.51, "dft_eV": 2.63, "difference_as_percent_of_the_gap": 1.9}, "(+3/+2)": {"VASP_eV": 2.62, "dft_eV": 2.68, "difference_as_percent_of_the_gap": 0.9}, "(+2/+1)": {"VASP_eV": 2.66, "dft_eV": 2.7, "difference_as_percent_of_the_gap": 0.6}, "(−1/−2)": {"VASP_eV": 5.04, "dft_eV": 5.01, "difference_as_percent_of_the_gap": -0.6}}, "search_by_charge": {"+6": "It found no state more than 0.05 eV lower.", "+4": "It found no state more than 0.05 eV lower.", "+3": "It found no state more than 0.05 eV lower.", "+2": "It found no state more than 0.05 eV lower.", "+1": "It found no state more than 0.05 eV lower.", "−1": "It found no state more than 0.05 eV lower.", "−2": "It found no state more than 0.05 eV lower."}}, "g0w0": {"method": "Our DFT code ran G₀W₀ from r²SCAN, without spin–orbit coupling, on the host's own cell, with a k-mesh of 2×2×2, and on the defect's closed shells, with the supercell's 80 sites and one k-point. A closed shell's quasiparticle gives the level with the atoms held, and our own code corrects that for the cell's size, taking its charge as a point. VASP's energy of the relaxation that follows is added where an electron leaves, and subtracted where one arrives. A level that takes several electrons at once is the mean of its steps. These levels weren't converged in the cell's size or checked against measurements, and a d or f level can depend strongly on the functional from which G₀W₀ starts.", "host's_gap_eV": 7.38, "levels": {"(+4/+3)": {"r²SCAN's_level_as_percent_of_HSE06's_gap": 40, "G₀W₀'s_level_above_its_valence_band_eV": 3.13, "as_percent_of_its_gap": 42, "steps": [{"from_charge": 4, "to_charge": 3, "G₀W₀'s_level_with_the_atoms_held_eV": 4.43}]}, "(+3/+2)": {"r²SCAN's_level_as_percent_of_HSE06's_gap": 42, "G₀W₀'s_level_above_its_valence_band_eV": 2.99, "as_percent_of_its_gap": 41, "steps": [{"from_charge": 2, "to_charge": 3, "change_in_a_larger_supercell_eV": -0.02}]}, "(−1/−2)": {"r²SCAN's_level_as_percent_of_HSE06's_gap": 81, "G₀W₀'s_level_above_its_valence_band_eV": 5.6, "as_percent_of_its_gap": 76, "steps": [{"from_charge": -2, "to_charge": -1, "G₀W₀'s_level_with_the_atoms_held_eV": 4.66, "r²SCAN's_relaxation_energy_eV": 0.97, "change_in_a_larger_supercell_eV": -0.03}]}}}}, "HSE06": {"method": {"name": "HSE06 supercell at one k-point, with the atoms relaxed from where r²SCAN left them after a search in PBEsol, and corrected for its size, with r²SCAN's changes of energy in a larger supercell of 160 atoms", "program": "Our DFT code, after the semilocal runs in VASP 6.6.1, with our own scripts for the search, the relaxations and the size correction", "known_error": "As it's run here, against 18 measured levels of s and p elements on a site (13 in Si or Ge), this method was 0.08 eV off on average, or 9% of the gap (36% at worst), and mostly too high, where guessing mid-gap is 32% off. That passed our mark. The tests of the method as it's run here weren't blind: the calculation, and our rules for which values count, were refined after results on those cases had been seen, though nothing was fitted to them."}, "values": {"host_band_gap_eV": 6.28, "stable_charges": null, "transition_levels": [{"charges": "+6/+4", "above_valence_band_eV": 1.6, "below_conduction_band_eV": 4.69}, {"charges": "+4/+2", "above_valence_band_eV": 2.71, "below_conduction_band_eV": 3.58}, {"charges": "+2/+1", "above_valence_band_eV": 2.88, "below_conduction_band_eV": 3.4}, {"charges": "+1/-1", "above_valence_band_eV": null, "below_conduction_band_eV": null}, {"charges": "-1/-2", "above_valence_band_eV": 4.91, "below_conduction_band_eV": 1.37}]}}, "DD-RSH-CAM": {"method": {"name": "DD-RSH-CAM supercell at one k-point, with the atoms relaxed from where r²SCAN left them after a search in PBEsol, and corrected for its size, with r²SCAN's changes of energy in a larger supercell of 160 atoms", "program": "Our DFT code, after the semilocal runs in VASP 6.6.1, with our own scripts for the search, the relaxations and the size correction", "known_error": "As it's run here, against 16 measured levels of s and p elements on a site (13 in Si or Ge), this method was 0.10 eV off on average, or 10% of the gap (42% at worst), and mostly too high, where guessing mid-gap is 31% off. That passed our mark. It gave no value for 2 more. The tests of the method as it's run here weren't blind: the calculation, and our rules for which values count, were refined after results on those cases had been seen, though nothing was fitted to them."}, "values": {"host_band_gap_eV": 8.08, "stable_charges": null, "transition_levels": [{"charges": "+6/+4", "above_valence_band_eV": 2.97, "below_conduction_band_eV": 5.11}, {"charges": "+4/+2", "above_valence_band_eV": 4.02, "below_conduction_band_eV": 4.06}, {"charges": "+2/+1", "above_valence_band_eV": 4.2, "below_conduction_band_eV": 3.88}, {"charges": "+1/-1", "above_valence_band_eV": null, "below_conduction_band_eV": null}, {"charges": "-1/-2", "above_valence_band_eV": 6.25, "below_conduction_band_eV": 1.83}]}}}, "explaining_quantities": {"about": "These are for the first supercell, and the charges that came out stable, except those whose energy is only an estimate. Each functional relaxes from the last one's structure, and stops once it's predicted to gain under 8 meV more (16 in r²SCAN, after its first step), so distances may be a few hundredths of an Å off its own minimum, or still the last one's. One k-point can split bonds that should be equal, by as much as 6% for a soft centre in a narrow gap, and so a splitting of that size doesn't show a real distortion. A guest's move off its site may be false too. Orbitals are Kohn–Sham ones at the supercell's one k-point, which misses the band edges, and count from that functional's own valence-band top with no correction for the cell's charge, so they aren't transition levels. The nearest atoms needn't all be bonded.", "host_band_edges_on_r²SCAN's_structure_with_the_mean_potentials_aligned": {"r²SCAN": {"valence_band_top_eV": 0.0, "conduction_band_bottom_eV": 5.12}, "HSE06": {"valence_band_top_eV": -0.83, "conduction_band_bottom_eV": 5.42}}, "host_static_permittivity_in_r²SCAN_principal_values": [11.2, 11.2, 11.2], "r²SCAN": {"moments_and_shares": "within VASP's atomic spheres", "nearest_atoms_of_the_replaced_atom_Å": {"Al": [1.77, 1.92]}, "by_charge": {"+6": {"is_settled": false, "nearest_atoms_Å": {"O": [1.3, 1.32]}, "guest_off_its_site_Å": 2.65, "largest_move_of_a_host_atom_Å": 1.56, "the_cell's_moment_μB": 0, "highest_filled_orbital": {"eV": -0.08, "percent_on_the_guest": 0}, "lowest_empty_orbital": {"eV": 4.04, "percent_on_the_guest": 46}}, "+4": {"is_settled": false, "nearest_atoms_Å": {"O": [1.33]}, "guest_off_its_site_Å": 1.71, "largest_move_of_a_host_atom_Å": 0.93, "the_cell's_moment_μB": 0, "highest_filled_orbital": {"eV": -0.08, "percent_on_the_guest": 0}, "lowest_empty_orbital": {"eV": 3.25, "percent_on_the_guest": 44}}, "+3": {"is_settled": false, "guest_off_its_site_Å": 1.3, "largest_move_of_a_host_atom_Å": 0.71, "the_cell's_moment_μB": 1, "moment_on_the_guest_μB": 0.4, "highest_filled_orbital": {"eV": 1.46, "percent_on_the_guest": 44}, "lowest_empty_orbital": {"eV": 3.66, "percent_on_the_guest": 43}}, "+2": {"is_settled": false, "nearest_atoms_Å": {"O": [1.53, 1.56], "Al": [1.88]}, "guest_off_its_site_Å": 1.22, "largest_move_of_a_host_atom_Å": 0.56, "the_cell's_moment_μB": 0, "highest_filled_orbital": {"eV": 1.85, "percent_on_the_guest": 40}, "lowest_empty_orbital": {"eV": 5.26, "percent_on_the_guest": 1}}, "+1": {"is_settled": false, "nearest_atoms_Å": {"O": [1.51], "Al": [1.94]}, "guest_off_its_site_Å": 0.64, "largest_move_of_a_host_atom_Å": 0.82, "the_cell's_moment_μB": 1, "moment_on_the_guest_μB": 0.38, "highest_filled_orbital": {"eV": 1.99, "percent_on_the_guest": 44}, "lowest_empty_orbital": {"eV": 3.79, "percent_on_the_guest": 43}}, "-1": {"is_settled": false, "no_atom_moved_in_this_functional": true, "nearest_atoms_Å": {"Al": [1.88, 1.97], "Y": [2.28]}, "guest_off_its_site_Å": 0.11, "largest_move_of_a_host_atom_Å": 0.13, "the_cell's_moment_μB": 1, "moment_on_the_guest_μB": 0.38, "highest_filled_orbital": {"eV": 2.57, "percent_on_the_guest": 44}, "lowest_empty_orbital": {"eV": 4.15, "percent_on_the_guest": 37}}, "-2": {"is_settled": false, "no_atom_moved_in_this_functional": true, "nearest_atoms_Å": {"Al": [1.83, 1.92], "Y": [2.23, 2.23]}, "guest_off_its_site_Å": 0.1, "largest_move_of_a_host_atom_Å": 0.18, "the_cell's_moment_μB": 0, "highest_filled_orbital": {"eV": 3.49, "percent_on_the_guest": 40}, "lowest_empty_orbital": {"eV": 5.46, "percent_on_the_guest": 0}}}}, "HSE06": {"moments_and_shares": "Hirshfeld's and Voronoi's, in our DFT code", "nearest_atoms_of_the_replaced_atom_Å": {"Al": [1.77, 1.93]}, "by_charge": {"+6": {"is_settled": false, "nearest_atoms_Å": {"O": [1.32]}, "guest_off_its_site_Å": 2.64, "largest_move_of_a_host_atom_Å": 1.55, "the_cell's_moment_μB": 0, "highest_filled_orbital": {"eV": -0.1, "percent_on_the_guest": 0}, "lowest_empty_orbital": {"eV": 5.6, "percent_on_the_guest": 42}}, "+4": {"is_settled": false, "nearest_atoms_Å": {"O": [1.33]}, "guest_off_its_site_Å": 1.72, "largest_move_of_a_host_atom_Å": 0.93, "the_cell's_moment_μB": 0, "highest_filled_orbital": {"eV": -0.09, "percent_on_the_guest": 3}, "lowest_empty_orbital": {"eV": 4.7, "percent_on_the_guest": 45}}, "+2": {"is_settled": false, "nearest_atoms_Å": {"O": [1.53, 1.56], "Al": [1.89]}, "largest_move_of_a_host_atom_Å": 0.55, "the_cell's_moment_μB": 0, "highest_filled_orbital": {"eV": 2.07, "percent_on_the_guest": 44}, "lowest_empty_orbital": {"eV": 6.45, "percent_on_the_guest": 1}}, "+1": {"is_settled": false, "nearest_atoms_Å": {"O": [1.51], "Al": [1.94]}, "guest_off_its_site_Å": 0.66, "largest_move_of_a_host_atom_Å": 0.81, "the_cell's_moment_μB": 1, "moment_on_the_guest_μB": 0.57, "highest_filled_orbital": {"eV": 2.14, "percent_on_the_guest": 49}, "lowest_empty_orbital": {"eV": 4.86, "percent_on_the_guest": 54}}, "-1": {"is_settled": false, "no_atom_moved_in_this_functional": true, "nearest_atoms_Å": {"Al": [1.88, 1.98], "Y": [2.27]}, "guest_off_its_site_Å": 0.11, "largest_move_of_a_host_atom_Å": 0.13, "the_cell's_moment_μB": 1, "moment_on_the_guest_μB": 0.58, "highest_filled_orbital": {"eV": 2.83, "percent_on_the_guest": 60}, "lowest_empty_orbital": {"eV": 5.24, "percent_on_the_guest": 56}}, "-2": {"is_settled": false, "nearest_atoms_Å": {"Al": [1.83, 1.92], "Y": [2.22, 2.23]}, "guest_off_its_site_Å": 0.1, "largest_move_of_a_host_atom_Å": 0.18, "the_cell's_moment_μB": 0, "highest_filled_orbital": {"eV": 3.75, "percent_on_the_guest": 59}, "lowest_empty_orbital": {"eV": 6.64, "percent_on_the_guest": 1}}}}, "DD-RSH-CAM": {"moments_and_shares": "Hirshfeld's and Voronoi's, in our DFT code", "nearest_atoms_of_the_replaced_atom_Å": {"Al": [1.76, 1.92]}, "by_charge": {"+6": {"is_settled": false, "nearest_atoms_Å": {"O": [1.3]}, "guest_off_its_site_Å": 2.64, "largest_move_of_a_host_atom_Å": 1.56, "the_cell's_moment_μB": 0, "highest_filled_orbital": {"eV": -0.08, "percent_on_the_guest": 0}, "lowest_empty_orbital": {"eV": 7.85, "percent_on_the_guest": 35}}, "+4": {"is_settled": false, "guest_off_its_site_Å": 1.75, "largest_move_of_a_host_atom_Å": 0.93, "the_cell's_moment_μB": 0, "highest_filled_orbital": {"eV": -0.03, "percent_on_the_guest": 13}, "lowest_empty_orbital": {"eV": 6.78, "percent_on_the_guest": 42}}, "+2": {"is_settled": false, "nearest_atoms_Å": {"O": [1.51, 1.54], "Al": [1.89]}, "largest_move_of_a_host_atom_Å": 0.56, "the_cell's_moment_μB": 0, "highest_filled_orbital": {"eV": 2.45, "percent_on_the_guest": 45}, "lowest_empty_orbital": {"eV": 8.27, "percent_on_the_guest": 1}}, "+1": {"is_settled": false, "nearest_atoms_Å": {"O": [1.5], "Al": [1.94]}, "guest_off_its_site_Å": 0.67, "largest_move_of_a_host_atom_Å": 0.84, "the_cell's_moment_μB": 1, "moment_on_the_guest_μB": 0.58, "highest_filled_orbital": {"eV": 2.63, "percent_on_the_guest": 50}, "lowest_empty_orbital": {"eV": 6.91, "percent_on_the_guest": 52}}, "-1": {"is_settled": false, "nearest_atoms_Å": {"Al": [1.89, 1.98], "Y": [2.28, 2.36]}, "guest_off_its_site_Å": 0.1, "largest_move_of_a_host_atom_Å": 0.14, "the_cell's_moment_μB": 1, "moment_on_the_guest_μB": 0.6, "highest_filled_orbital": {"eV": 3.36, "percent_on_the_guest": 61}, "lowest_empty_orbital": {"eV": 7.24, "percent_on_the_guest": 54}}, "-2": {"is_settled": false, "nearest_atoms_Å": {"Al": [1.84, 1.92], "Y": [2.23, 2.23]}, "guest_off_its_site_Å": 0.1, "largest_move_of_a_host_atom_Å": 0.18, "the_cell's_moment_μB": 0, "highest_filled_orbital": {"eV": 4.34, "percent_on_the_guest": 60}, "lowest_empty_orbital": {"eV": 8.47, "percent_on_the_guest": 1}}}}}, "structure": {"host": {"relaxed_in": "r²SCAN", "relaxed_by": "our DFT code", "cell": {"a": 12.01}, "sites": [["Y", "24c", 0.125, 0, 0.25], ["Al", "16a", 0, 0, 0], ["Al", "24d", 0.375, 0, 0.25], ["O", "96h", 0.0307, 0.0504, 0.649]], "starting_structure": "a measured one from the Crystallography Open Database"}, "defect_in_r²SCAN": {"supercell_vectors_Å": [[6.005, 6.005, -6.005], [6.005, 6.005, 6.005], [6.005, -6.005, -6.005]], "the_16_nearest_atoms_from_the_guest_by_charge_Å": {"+6, not settled": [["O", 0.94, 0.23, -0.79], ["O", -0.4, 0.79, 0.95], ["O", -0.54, -1.21, -0.03], ["Al", 1.0, -2.14, -0.33], ["Al", -1.31, 2.19, 0.09], ["Al", -1.34, -1.25, 2.03], ["O", -2.34, 1.24, -0.98], ["O", 2.33, -1.45, 0.7], ["O", 0.49, -1.3, 2.49], ["O", -0.04, 2.71, -0.98], ["Y", 2.07, 0.46, 2.02], ["Al", 1.78, 2.08, -1.3], ["O", -2.85, -0.77, 1.11], ["Y", -2.78, -1.13, -1.27], ["O", 2.35, 2.21, 0.53], ["O", 1.54, -2.44, -1.9]], "+4, not settled": [["O", 0.58, 0.24, 1.11], ["O", 0.21, 0.95, -0.92], ["Al", -0.61, -1.93, 0.23], ["Al", 1.17, 2.09, 0.9], ["Al", 1.06, 0.18, -2.41], ["O", 0.98, -2.51, 0.07], ["O", -0.68, 2.52, 1.04], ["O", -1.55, -1.84, 1.7], ["O", 2.31, -0.8, -1.7], ["Y", 2.64, -1.23, 0.72], ["O", -0.16, -0.97, -2.93], ["Y", -2.13, 2.14, -0.76], ["O", 2.82, 1.31, 0.36], ["O", -1.35, -2.58, -1.32], ["Al", -2.0, -1.18, -2.48], ["Al", -1.85, 1.81, 2.2]], "+3, not settled": [["O", 0.17, -0.57, -1.29], ["O", 0.82, 1.16, -0.04], ["Al", 0.19, -1.11, 1.72], ["Al", 1.78, 0.35, -1.39], ["Al", -1.68, -1.2, -1.56], ["Y", -1.67, 2.09, 0.16], ["O", 1.28, 0.09, 2.39], ["O", -2.11, 0.63, -1.65], ["O", 1.22, -2.38, 1.08], ["O", 2.8, -0.85, -0.76], ["Al", 1.57, 1.88, 1.78], ["O", -0.93, -2.83, -0.99], ["O", -0.25, 2.44, 1.98], ["Y", 1.55, -2.7, -1.28], ["O", -1.12, -1.65, 2.72], ["O", -2.69, 1.24, 2.0]], "+2, not settled": [["O", -0.09, -1.47, -0.42], ["O", 0.86, 0.51, -1.2], ["Al", -1.31, 0.42, -1.28], ["Al", 0.78, 0.08, 1.89], ["O", 1.98, -1.1, 1.44], ["Y", 2.28, -1.33, -0.98], ["O", -2.79, -0.11, -0.46], ["Al", 2.17, 1.73, -0.92], ["O", -1.54, 2.15, -1.35], ["Al", -0.82, -2.81, 0.54], ["Y", -2.4, 0.17, 1.96], ["O", -0.48, -0.35, 3.05], ["O", -1.22, -0.35, -2.87], ["O", 1.47, 2.88, 0.21], ["O", 1.76, 1.42, 2.5], ["O", -2.08, -2.2, 1.61]], "+1, not settled": [["O", 1.0, 1.07, -0.35], ["Al", 0.72, -0.92, 1.55], ["Al", -0.9, -0.85, -1.72], ["Y", -1.08, 2.25, -0.15], ["O", 0.89, -0.63, -2.42], ["Al", 2.04, 0.47, -1.71], ["O", -1.59, 0.94, -2.06], ["O", 1.84, 0.3, 2.17], ["Y", -2.39, -0.9, 1.36], ["O", 1.78, -2.14, 0.84], ["O", -0.32, -2.66, -1.23], ["O", -0.55, -1.52, 2.59], ["O", -2.65, -1.24, -0.97], ["O", -2.13, 1.45, 1.73], ["O", 0.31, 2.67, 1.72], ["Al", 2.09, 2.08, 1.56]], "-1, not settled": [["Al", 1.13, -0.73, 1.31], ["Al", -0.43, -0.69, -1.8], ["Y", -1.82, -0.66, 1.2], ["Y", -0.45, 2.29, -0.28], ["O", -1.08, 1.11, -2.25], ["O", -2.22, -1.1, -1.21], ["O", 1.4, -0.33, -2.45], ["O", 2.02, 1.93, -0.56], ["O", 0.0, -1.38, 2.52], ["O", -1.67, 1.76, 1.65], ["O", 0.22, -2.53, -1.46], ["O", 2.3, 0.49, 1.9], ["O", 2.27, -1.94, 0.66], ["Al", 2.59, 0.79, -1.78], ["O", 0.82, 2.91, 1.6], ["Al", -0.4, 2.29, 2.72]], "-2, not settled": [["Al", 1.14, -0.69, 1.26], ["Al", -0.38, -0.67, -1.76], ["Y", -1.76, -0.65, 1.21], ["Y", -0.35, 2.19, -0.27], ["O", -1.06, 1.11, -2.29], ["O", -2.2, -1.11, -1.24], ["O", 0.07, -1.38, 2.54], ["O", 1.47, -0.33, -2.5], ["O", -1.63, 1.77, 1.67], ["O", 0.28, -2.54, -1.46], ["O", 2.14, 2.0, -0.55], ["O", 2.35, 0.49, 1.91], ["O", 2.31, -1.94, 0.67], ["Al", 2.6, 0.79, -1.75], ["O", 0.87, 2.91, 1.62], ["Al", -0.35, 2.3, 2.73]]}}}, "notes": {"on all the methods": ["Charges from +6 to −2 were calculated, in a supercell of 80 atoms whose images lie 10.4 Å apart. There, at one mean-value k-point, away from Γ, VASP relaxed 179 defect structures with PBEsol, and then, with r²SCAN, the best at each charge that the defect held. A relaxation stops, often at its first step in the second functional, once it is predicted to gain under 4 meV more in the first or 8 meV in the second (16 after its first step), and that gain is counted. One that runs out of steps may have up to 50 meV left. The size correction (after Kumagai and Oba) uses a static permittivity of 11.2. Of the structures in PBEsol, 76 began from random distortions, at charges of +6, +5, +4, +3, +2, +1, 0, −1 and −2, and seven of these came to no usable end. Where PBEsol left other forms near the best there, the lowest few were relaxed in r²SCAN too. Last, 20 in PBEsol began from the best structure of a nearby charge. That stage, with its finds carried to nearby charges, lowered the first supercell's own state by 0.23 eV at +4. Since the first supercell's size can decide between close structures, one more of them, at a charge of +3, was relaxed in r²SCAN in a larger one too. No clearly lower state came of that.", "Only the nearest neighbours are listed, so longer bonds may be left out.", "Every value leaves out spin–orbit coupling, which in r²SCAN hardly changes the host's gap.", "The host was relaxed with its symmetry kept. On a coarser k-mesh that both codes took, VASP's gap with the supercell's PAW files differs from our DFT code's in HSE06 by +0.012 eV (+0.2%).", "DD-RSH-CAM's share of exact exchange comes from the electronic permittivity in r²SCAN, and wasn't made self-consistent. Fitted to the screening in the random-phase approximation on r²SCAN's bands, its inverse range is 1.45 Å⁻¹.", "The search can still miss a lower structure. In 91 settled defects of a random sample, twelve further random starting structures at each charge that they held lowered the least energy at some Fermi level by over 0.1 eV in 11, in r²SCAN's first supercell. The median of those falls was 0.4 eV (17% of the gap), and the largest 1.9 eV. Counting unstable charges too, 27 of 424 states fell by over 0.1 eV. This record's values include no such further random structures.", "At a charge of +4, the stage with random starts replaced the search's earlier state, for a gain of under 0.5 eV. That earlier state didn't go on to any larger supercell or hybrid, where it could be the lower. ", "To scale any error here, 0.1 eV is 1.6% of this crystal's gap in HSE06. The tests and other runs of ours that the methods' notes cite mostly used earlier builds of the programs."], "on r²SCAN": ["Aligned by the mean electrostatic potential, HSE06's valence-band top lies 0.83 eV below r²SCAN's, and its conduction-band bottom 0.31 eV above r²SCAN's, whose gap is 5.12 eV with the supercell's settings. Unless it is said below, a deep level stays put while those edges move, so its depth changes by that edge's shift.", "With r²SCAN, VASP also relaxed the states that are stable or nearly so in a larger supercell, of 160 atoms whose images lie 12.0 Å apart, and corrected them likewise. That changed their energies by +0.35 eV at +6, +0.10 eV at +5, −0.03 eV at +4, −0.02 eV at +3, −0.05 eV at +2, −0.02 eV at +1, −0.03 eV at 0, −0.03 eV at −1 and −0.06 eV at −2. The results include those changes, while the structures and the relaxation that follows a capture are the first cell's. Any other charge takes the change of the nearest one that was repeated. Counting from the valence-band top, the first cell alone gave (+6/+4) at 1.58 eV; (+4/+3) at 2.51 eV; (+3/+1) at 2.64 eV; (+1/−1) at 3.34 eV; (−1/−2) at 5.08 eV. Not all of that is settled. A still larger cell might move (+6/+4) by up to as much again, either way.", "The level (+6/+4) takes more than one electron at once (negative U), and there the charge +5 lies 0.40 eV higher.", "At a charge of −2, it has 2 Al at 1.83 to 1.92 Å and 2 Y at 2.23 Å, where O had 2 Al at 1.77 to 1.92 Å and 2 Y at 2.31 to 2.44 Å. At a charge of −1, with one unpaired electron and 81% of the atoms' spin on one C and one Y, it has 2 Al at 1.88 to 1.97 Å and 2 Y at 2.28 to 2.35 Å, where O had 2 Al at 1.77 to 1.92 Å and 2 Y at 2.31 to 2.44 Å. At a charge of +1, with one unpaired electron and 60% of the atoms' spin on one C, it has 1 O at 1.51 Å, 2 Al at 1.94 to 2.12 Å and 1 Y at 2.50 Å, where O had 2 Al at 1.77 to 1.92 Å and 2 Y at 2.31 to 2.44 Å (of which 1 Y is now 2.89 Å away), and lies 0.6 Å off the site, and one O atom has moved 0.8 Å towards the defect's site. At a charge of +2, it has 2 O at 1.53 to 1.56 Å and 1 Al at 1.88 Å, where O had 2 Al at 1.77 to 1.92 Å and 2 Y at 2.31 to 2.44 Å (of which 2 Y are now 3.10 to 3.62 Å away and 1 Al is now 2.04 Å away), and lies 1.2 Å off the site.", "The following capture's numbers are only for information, and aren't settled, since the energy of one of its two charges isn't. At a charge of 0 the defect can capture an electron from the conduction-band bottom, which frees 3.27 eV. The atoms then move, by 4.2 amu^½ Å in mass-weighted distance, and give 3.64 eV to phonons, which is more than that, so it gives off no light. Of that relaxation, 0.32 eV is the correction for the cell's size, mostly for the ions' polarisation beyond it. The motion and its forces are only those within the cell. By the forces that set off that motion, the phonons' mean energy is 27 meV, and so the Huang–Rhys factor is 133. The two states' parabolas cross 0.01 eV up, which is the classical barrier to capture without light. Any error in HSE06's gap passes into these energies. This capture is at the level (0/−1), 2.99 eV above the valence-band top and 3.27 eV below the conduction-band bottom. That isn't among the levels above, since the state at a charge of 0 misses being stable by 0.34 eV where it comes nearest. In that state, it has 1 O at 1.74 Å, 2 Al at 1.90 to 2.07 Å and 1 Y at 2.35 Å, where O had 2 Al at 1.77 to 1.92 Å and 2 Y at 2.31 to 2.44 Å (of which 1 Y is now 2.60 Å away), and lies 0.5 Å off the site, and one O atom has moved 0.7 Å towards the defect's site.", "At a charge of +6 at least one starting structure didn't settle, or moved atoms too far out for this cell, and is left out. At a charge of +6 the correction for the cell's size is 5.5 eV. It takes the charge as a point, and hasn't been tested here at so high a charge, so what rests on that state is less sure than usual.", "The closed shell at a charge of 0 came out unstable beside a stable open one, from whose structure it may not have been started. So a lower form or spin of it may have been missed, and its energy and levels aren't settled. That charge may be the lowest in mid-gap, so the energy there isn't settled.", "These numbers aren't settled, and are only for information. The charges that came out stable are +6, +4, +3, +2, +1, −1 and −2. With the Fermi level at the valence-band top, the formation energy came out at 4.88 eV at a charge of 0. Counted from the valence-band top, the runs put the level (+1/−1) at 3.33 eV. In mid-gap the formation energy came out at 4.34 eV.", "O₂ is taken as no richer than at 1000 K and 1 bar, and all else is at 0 K. With the Fermi level less than 1.64 eV above the valence-band top its energy is below zero, so it would form until it had pushed the Fermi level back.", "The size correction reaches 5.5 eV in the first supercell, so the energy at a charge of +6, +5, +4 and +3 is less sure. The charges +3 and +2 are stable by 0.05 eV at most, which is within this method's error, so they may not all be stable. Its structure at a charge of +6 and +4 isn't described here, and may differ by bonds that are broken or made. HSE06 often makes so wide a gap too narrow, by a few tenths of an eV or, in the widest, by over 2 eV, so levels may lie further from one edge or both than is given, and one just inside the true gap may be missed. The edges' error also passes into the formation energies of charged states, and of those with a shallow or localised carrier.", "The chemical potentials rest on energies at 0 K in r²SCAN, by our DFT code, of the elements, the host and any competing phases, each relaxed within its symmetry and searched for lower magnetic states in small cells. Those phases were picked from lists of known and predicted crystals by earlier calculations and learned potentials' estimates, so one may have been missed. Unmeasured cells that seem to be only the host with a little of the guest weren't counted."], "on HSE06": ["Our DFT code then relaxed the perfect cell and nine of the defect's structures in HSE06, on the same lattice. The perfect cell's atoms moved by up to 0.01 Å, which gained 0.02 eV, and the defect's structures were given the same moves beforehand. The valence-band top and the gap of 6.28 eV are HSE06's by our DFT code for the crystal's own cell, whose atoms were relaxed likewise, but on a k-mesh and with its symmetry kept. That widened the gap by 0.03 eV.", "The study in r²SCAN has these doubts. The closed shell at a charge of 0 came out unstable beside a stable open one, from whose structure it may not have been started. So a lower form or spin of it may have been missed, and its energy and levels aren't settled. That charge may be the lowest in mid-gap, so the energy there isn't settled. The hybrid started only from its structures, so a level beside a charge of 0 isn't settled here either.", "At each structure's end our DFT code searched for a lower electronic state, with the net spin free. The atoms were held in that search, so it can miss a state that is lower only once they have moved. For the states that count it found none more than 0.03 eV lower.", "With r²SCAN, VASP also relaxed the states that are stable or nearly so in a larger supercell, of 160 atoms whose images lie 12.0 Å apart, and corrected them likewise. That changed their energies by +0.35 eV at +6, +0.10 eV at +5, −0.03 eV at +4, −0.02 eV at +3, −0.05 eV at +2, −0.02 eV at +1, −0.03 eV at 0, −0.03 eV at −1 and −0.06 eV at −2. HSE06 wasn't run in that cell, and its energies at those charges are given the same changes. A still larger cell might move a level by up to as much again, either way. Any other charge takes the change of the nearest one that was repeated.", "As the Fermi level rises through the gap, the defect's charge seems to go from +6 to +4, then +2, then +1, then −1, then −2. (+6/+4) lies 1.60 eV above the valence-band top and 4.69 eV below the conduction-band bottom. It takes more than one electron at once (negative U), and there the charge +5 lies 0.42 eV higher. (+4/+2) lies 2.71 eV above the valence-band top and 3.58 eV below the conduction-band bottom. It takes more than one electron at once, but there the charge +3 lies 0.08 eV higher, so near that a negative U isn't shown. (+2/+1) lies 2.88 eV above the valence-band top and 3.40 eV below the conduction-band bottom. (+1/−1) isn't settled, and came out 3.39 eV above the valence-band top and 2.89 eV below the conduction-band bottom. It takes more than one electron at once (negative U), and there the charge 0 lies 0.26 eV higher. (−1/−2) lies 4.91 eV above the valence-band top and 1.37 eV below the conduction-band bottom.", "Counting from the valence-band top, the study from r²SCAN's energies, in HSE06's gap of 6.25 eV on r²SCAN's structure, has (+6/+4) at 1.39 eV; (+4/+3) at 2.51 eV; (+3/+2) at 2.62 eV; (+2/+1) at 2.66 eV; (+1/−1) at 3.33 eV; (−1/−2) at 5.04 eV. Not all of that study's levels are settled.", "At a charge of −2, it has 2 Al at 1.83 to 1.92 Å and 2 Y at 2.23 Å, where O had 2 Al at 1.77 to 1.93 Å and 2 Y at 2.30 to 2.44 Å. At a charge of −1, with one unpaired electron and 58% of the atoms' spin on one C, it has 2 Al at 1.88 to 1.98 Å and 2 Y at 2.27 to 2.35 Å, where O had 2 Al at 1.77 to 1.93 Å and 2 Y at 2.30 to 2.44 Å. At a charge of +1, with one unpaired electron and 57% of the atoms' spin on one C, it has 1 O at 1.51 Å, 2 Al at 1.94 to 2.12 Å and 1 Y at 2.50 Å, where O had 2 Al at 1.77 to 1.93 Å and 2 Y at 2.30 to 2.44 Å (of which 1 Y is now 2.91 Å away), and lies 0.7 Å off the site, and one O atom has moved 0.8 Å towards the defect's site. At a charge of +2, it has 2 O at 1.53 to 1.56 Å and 1 Al at 1.89 Å, where O had 2 Al at 1.77 to 1.93 Å and 2 Y at 2.30 to 2.44 Å (of which 2 Y are now 3.12 to 3.64 Å away and 1 Al is now 2.04 Å away), and lies 1.2 Å off the site.", "The defect's own relaxation in HSE06 gained 0.06 eV at +6, 0.04 eV at +5, 0.04 eV at +4, 0.02 eV at +3, 0.02 eV at +2, 0.01 eV at +1, 0.01 eV at 0, 0.00 eV at −1 and 0.00 eV at −2.", "The following capture's numbers are only for information, and aren't settled, since one of its two states isn't counted as stable. At a charge of 0 the defect can capture an electron from the conduction-band bottom, which frees 3.16 eV. The atoms then move, by 4.2 amu^½ Å in mass-weighted distance, and give 3.70 eV to phonons, which is more than that, so it gives off no light. Of that relaxation, 0.39 eV is the correction for the cell's size, mostly for the ions' polarisation beyond it. The motion and its forces are only those within the cell. By the forces that set off that motion, the phonons' mean energy is 43 meV, and so the Huang–Rhys factor is 87. The two states' parabolas cross 0.02 eV up, which is the classical barrier to capture without light. Any error in HSE06's gap passes into these energies. This capture is at the level (0/−1), 3.13 eV above the valence-band top and 3.16 eV below the conduction-band bottom. That isn't among the levels above, since the state at a charge of 0 misses being stable by 0.26 eV where it comes nearest. In that state, it has 1 O at 1.74 Å, 2 Al at 1.90 to 2.06 Å and 1 Y at 2.35 Å, where O had 2 Al at 1.77 to 1.93 Å and 2 Y at 2.30 to 2.44 Å (of which 1 Y is now 2.61 Å away), and lies 0.5 Å off the site, and one O atom has moved 0.7 Å towards the defect's site.", "At a charge of +6 at least one starting structure didn't settle, or moved atoms too far out for this cell, and is left out. At a charge of +6 the correction for the cell's size is 5.4 eV. It takes the charge as a point, and hasn't been tested here at so high a charge, so what rests on that state is less sure than usual.", "HSE06 often makes so wide a gap too narrow, by a few tenths of an eV or, in the widest, by over 2 eV, so levels may lie further from one edge or both than is given, and one just inside the true gap may be missed."], "on DD-RSH-CAM": ["Our DFT code then relaxed the perfect cell and nine of the defect's structures in DD-RSH-CAM, on the same lattice. The perfect cell's atoms moved by up to 0.02 Å, which gained 0.08 eV, and the defect's structures were given the same moves beforehand. The valence-band top and the gap of 8.08 eV are DD-RSH-CAM's by our DFT code for the crystal's own cell, whose atoms were relaxed likewise, but on a k-mesh and with its symmetry kept. That widened the gap by 0.01 eV. DD-RSH-CAM's share of exact exchange falls from 100% at short range to 29% at long range, which is the inverse of the crystal's electronic permittivity, and is half way between at 0.3 Å.", "The study in r²SCAN has these doubts. The closed shell at a charge of 0 came out unstable beside a stable open one, from whose structure it may not have been started. So a lower form or spin of it may have been missed, and its energy and levels aren't settled. That charge may be the lowest in mid-gap, so the energy there isn't settled. The hybrid started only from its structures, so a level beside a charge of 0 isn't settled here either.", "At each structure's end our DFT code searched for a lower electronic state, with the net spin free. The atoms were held in that search, so it can miss a state that is lower only once they have moved. For the states that count it found none more than 0.03 eV lower.", "With r²SCAN, VASP also relaxed the states that are stable or nearly so in a larger supercell, of 160 atoms whose images lie 12.0 Å apart, and corrected them likewise. That changed their energies by +0.35 eV at +6, +0.10 eV at +5, −0.03 eV at +4, −0.02 eV at +3, −0.05 eV at +2, −0.02 eV at +1, −0.03 eV at 0, −0.03 eV at −1 and −0.06 eV at −2. DD-RSH-CAM wasn't run in that cell, and its energies at those charges are given the same changes. A still larger cell might move a level by up to as much again, either way. Any other charge takes the change of the nearest one that was repeated.", "As the Fermi level rises through the gap, the defect's charge seems to go from +6 to +4, then +2, then +1, then −1, then −2. (+6/+4) lies 2.97 eV above the valence-band top and 5.11 eV below the conduction-band bottom. It takes more than one electron at once (negative U), and there the charge +5 lies 0.39 eV higher. (+4/+2) lies 4.02 eV above the valence-band top and 4.06 eV below the conduction-band bottom. It takes more than one electron at once (negative U), and there the charge +3 lies 0.15 eV higher. (+2/+1) lies 4.20 eV above the valence-band top and 3.88 eV below the conduction-band bottom. (+1/−1) isn't settled, and came out 4.60 eV above the valence-band top and 3.48 eV below the conduction-band bottom. It takes more than one electron at once (negative U), and there the charge 0 lies 0.43 eV higher. (−1/−2) lies 6.25 eV above the valence-band top and 1.83 eV below the conduction-band bottom.", "Counting from the valence-band top, the study from r²SCAN's energies, in HSE06's gap of 6.3 eV, has (+6/+4) at 1.39 eV; (+4/+3) at 2.51 eV; (+3/+2) at 2.62 eV; (+2/+1) at 2.66 eV; (+1/−1) at 3.33 eV; (−1/−2) at 5.04 eV. That puts (+6/+4) 4.87 eV, (+4/+3) 3.74 eV, (+3/+2) 3.63 eV, (+2/+1) 3.60 eV, (+1/−1) 2.92 eV and (−1/−2) 1.21 eV below HSE06's conduction-band bottom. Not all of that study's levels are settled.", "At a charge of −2, it has 2 Al at 1.84 to 1.92 Å and 2 Y at 2.23 Å, where O had 2 Al at 1.76 to 1.92 Å and 2 Y at 2.30 to 2.46 Å. At a charge of −1, with one unpaired electron and 60% of the atoms' spin on one C, it has 2 Al at 1.89 to 1.98 Å and 2 Y at 2.28 to 2.36 Å, where O had 2 Al at 1.76 to 1.92 Å and 2 Y at 2.30 to 2.46 Å. At a charge of +1, with one unpaired electron and 58% of the atoms' spin on one C, it has 1 O at 1.50 Å, 1 Al at 1.94 Å and 1 Y at 2.50 Å, where O had 2 Al at 1.76 to 1.92 Å and 2 Y at 2.30 to 2.46 Å (of which 1 Y is now 2.92 Å away and 1 Al is now 2.13 Å away), and lies 0.7 Å off the site, and one O atom has moved 0.8 Å towards the defect's site. At a charge of +2, it has 2 O at 1.51 to 1.54 Å and 1 Al at 1.89 Å, where O had 2 Al at 1.76 to 1.92 Å and 2 Y at 2.30 to 2.46 Å (of which 2 Y are now 3.12 to 3.66 Å away and 1 Al is now 2.05 Å away), and lies 1.2 Å off the site.", "The defect's own relaxation in DD-RSH-CAM gained 0.26 eV at +6, 0.16 eV at +5, 0.18 eV at +4, 0.08 eV at +3, 0.05 eV at +2, 0.05 eV at +1, 0.03 eV at 0, 0.01 eV at −1 and 0.02 eV at −2.", "The following capture's numbers are only for information, and aren't settled, since one of its two states isn't counted as stable. At a charge of +3 the defect can capture a hole from the valence-band top, which frees 4.17 eV. The atoms then move, by 9.8 amu^½ Å in mass-weighted distance, and give 2.88 eV to phonons, so the emission peaks at 1.29 eV. Of that relaxation, 0.67 eV is the correction for the cell's size, mostly for the ions' polarisation beyond it. The motion and its forces are only those within the cell. Any error in DD-RSH-CAM's gap passes into these energies. So this capture's relaxation probably includes a step from one well to another, which one pair of parabolas doesn't describe, and no phonon energy, Huang–Rhys factor, barrier or width is given. This capture is at the level (+4/+3), 4.17 eV above the valence-band top and 3.91 eV below the conduction-band bottom. That isn't among the levels above, since the state at a charge of +3 misses being stable by 0.15 eV where it comes nearest. In that state, with one unpaired electron and 53% of the atoms' spin on one C, it has 2 O at 1.40 Å, where O had 2 Al at 1.76 to 1.92 Å and 2 Y at 2.30 to 2.46 Å (of which 2 Y are now 2.70 to 3.70 Å away and 2 Al are now 2.07 to 2.62 Å away), and lies 1.3 Å off the site, and one O atom has moved 0.7 Å towards the defect's site.", "At a charge of +6 at least one starting structure didn't settle, or moved atoms too far out for this cell, and is left out. At a charge of +6 the correction for the cell's size is 5.4 eV. It takes the charge as a point, and hasn't been tested here at so high a charge, so what rests on that state is less sure than usual.", "In our tests on oxides of Zn, Cd or main-group metals, DD-RSH-CAM's gap was usually wider than the measured one, in nine of them by 0.7 eV on average. So this gap may be too wide, and levels may lie nearer one edge or both than is given."]}, "run_times": ["HSE06 single point, with a search for lower states, in our DFT code (80 atoms): 19 s on one H200.", "HSE06 relaxation, with a search for lower states, in our DFT code (80 atoms): 14 s on one H100.", "HSE06 band edges of the host in our DFT code (80 atoms): 66 s on 16 vCPUs (AMD EPYC).", "HSE06 relaxation of the host's own cell in our DFT code (80 atoms): 94 s on 8 vCPUs (AMD EPYC).", "HSE06 band edges of the host in our DFT code (80 atoms): 434 s on 8 vCPUs (Intel Xeon).", "HSE06 relaxation, with a search for lower states, in our DFT code, 9 runs (80 atoms): 352 to 1,008 s each on 8 vCPUs (AMD EPYC, Intel Xeon).", "DD-RSH-CAM single point, with a search for lower states, in our DFT code (80 atoms): 29 s on one H200.", "DD-RSH-CAM relaxation, with a search for lower states, in our DFT code (80 atoms): 17 s on one H200.", "DD-RSH-CAM band edges of the host in our DFT code (80 atoms): 80 s on 16 vCPUs (AMD EPYC).", "DD-RSH-CAM relaxation of the host's own cell in our DFT code (80 atoms): 570 s on 8 vCPUs (Intel Xeon).", "DD-RSH-CAM band edges of the host in our DFT code (80 atoms): 540 s on 8 vCPUs (Intel Xeon).", "DD-RSH-CAM relaxation, with a search for lower states, in our DFT code, 9 runs (80 atoms): 650 to 2,574 s each on 8 vCPUs (AMD EPYC, Intel Xeon).", "HSE06 single point, with a search for lower states, in our DFT code (80 atoms): 1,361 s on 8 vCPUs (Intel Xeon).", "DD-RSH-CAM single point, with a search for lower states, in our DFT code (80 atoms): 198 s on 8 vCPUs (Intel Xeon).", "HSE06 single point of a reference in our DFT code, 2 runs (2 to 4 atoms): 10 to 24 s each on 8 vCPUs (AMD EPYC).", "r²SCAN single point, with a search for lower states, in our DFT code, 8 runs (80 atoms): 35 to 160 s each on 8 vCPUs (AMD EPYC, Intel Xeon).", "r²SCAN single point of a reference in our DFT code, 2 runs (2 to 4 atoms): 4 to 9 s each on 8 vCPUs (AMD EPYC).", "G₀W₀ of the host in our DFT code (80 atoms): 156 s on 16 vCPUs (Intel Xeon).", "G₀W₀ of a doped supercell in our DFT code, 4 runs (80 atoms): 72 to 77 s each on 16 vCPUs (AMD EPYC)."]}